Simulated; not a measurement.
{"formula": "V4MoFe", "space_group": "P4/mmm", "property": "surface energy and work function", "of": {"face": "(1 0 0)", "termination": "half a plane of V2Fe, with V2Mo at 1.50 Å beneath it as cut"}, "method": {"name": "r²SCAN on a slab", "program": "dft", "known_error": "In our r²SCAN tests on four faces of Fe and Ni, work functions were 0.25 to 1.0 eV too low, and Fe's mean surface energy matched measurement; other magnets' are untested."}, "notes": ["The slab was started in the crystal's magnetic order, and no other was tried at the face.", "The surface stress is rough: in our test on one face of a metal, it went from 0.8 to 1.9 N/m with the mesh and the thickness.", "The moments are sizes, for each element's outermost atoms, however deep those lie. Each is within a sphere whose radius is about 0.4 of its atom's shortest bond, so a change in that bond at the face changes the value by that alone.", "The cut leaves half of one plane on each side, and a face that ends in a whole plane can have very different values.", "The slab is bare and stoichiometric. A learned potential (PET-OMat) chose its cut and starting positions, from which r²SCAN relaxed it. A reconstruction may have been missed, and no other thickness was tried.", "The remaining notes are on the crystal's structure and ground state.", "r²SCAN can give a metal moments that are too large, or that the real one lacks, and can choose the wrong order."], "values": {"surface_energy_J_per_m2": 2.94, "work_function_eV": 3.61, "tensile_surface_stress_averaged_over_directions_N_per_m": 1.5, "outer_atoms_move_out_from_slab_middle_A": {"V": -0.14, "Fe": -0.29}, "moment_within_spheres_of_topmost_atoms_μB": {"V": 1.56, "Fe": 2.97}, "their_moment_within_spheres_in_the_crystal_μB": {"V": 0.42, "Fe": 2.24}}, "structure": {"cell": {"a": 2.993, "c": 8.944}, "sites": [["V", "2g", 0, 0, 0.3401], ["V", "2h", 0.5, 0.5, 0.1717], ["Mo", "1a", 0, 0, 0], ["Fe", "1d", 0.5, 0.5, 0.5]], "relaxed_in": "r²SCAN", "starting_structure": "a calculated one from the Alexandria database", "slab": {"atoms": 48, "thickness_A": 12.0, "surface_cell": {"a": 2.99, "b": 17.89, "gamma": 90.0}}}, "ground_state": {"method": "r²SCAN", "program": "dft", "energy_above_hull_meV_per_atom": 0, "magnetic_order": "antiferromagnetic"}, "notes_on_the_results": {"notes": ["The cut breaks 33.6 V–V (2.60 to 3.07 Å), 14.9 V–Fe (2.55 Å), 14.9 V–Mo (2.61 Å), 3.7 Fe–Fe (2.99 Å) and 3.7 Mo–Mo (2.99 Å) bonds per nm², for the two new faces together.", "Another cut of this face gives 2.92 J/m², as the mean of its two sides.", "Another cut of this face gives 2.98 J/m²."]}, "run_times": {"this_property": ["The learned potential PET-OMat, first guess at the structure, which DFT may not use (12 atoms): 8 s on 4 vCPUs (Intel Xeon).", "The learned potential PET-OMat, screening and relaxations of candidate slabs, 3 runs (at most 96 atoms): from 29 s (1 face) to 3.2 min (12 faces) on 16 vCPUs, summing to 4.5 min.", "r²SCAN relaxation in a fixed cell, 6 runs (spin-polarised, cell with vacuum): from 41 s (12 atoms, 169 k-points, 6 steps) to 9.3 min (48 atoms, 39 k-points, 11 steps) on 16 vCPUs, summing to 26 min.", "r²SCAN single point, 9 runs (spin-polarised): from 32 s (12 atoms, 361 k-points, cell with vacuum) to 8.0 min (60 atoms, 52 k-points, cell with vacuum) on 16 vCPUs, summing to 26 min.", "Together these used 15 vCPU-hours.", "These runs were for 6 cuts of its faces together."]}}